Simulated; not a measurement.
{"formula": "Rb3Cu2MnBr8", "space_group": "P-3m1", "property": "band gap", "method": {"name": "HSE06, without phonons or spin–orbit coupling", "program": "dft", "known_error": "In our tests HSE06 and r²SCAN disagreed on which magnets are half-metals, as on Co₂MnSi and Co₂FeSi, and we have no test of one spin's gap against measurement."}, "notes": ["HSE06 exaggerates a metal's splitting of the spins, and can make a half-metal of one that really has no such gap, or no moments.", "The calculation keeps the crystal's symmetry, so it could miss a gap that needs orbitals or charges to order, or atoms to pair.", "The remaining notes are on the crystal's structure and ground state.", "r²SCAN binds monovalent Cu in halides too weakly against divalent Cu and the metal, by 0.3 to 0.5 eV for each Cu atom in our tests against measurement. So it makes the real CuCl, CuBr and CuI unstable, and halides with less Cu too stable.", "r²SCAN+U+rVV10 can choose the wrong magnetic order, or give one to a crystal that really has none."], "caution": "The crystal's structure or ground state is in some doubt; see the notes after the results.", "values": {"band_gap_eV": 0.0, "gap_of_one_spin_eV": 4.33, "sizes_of_the_largest_moments_within_atomic_spheres_μB": {"Mn": 4.44, "Cu": 0.2}}, "structure": {"cell": {"a": 7.333, "c": 9.461}, "sites": [["Rb", "1a", 0, 0, 0], ["Rb", "2d", "1/3", "2/3", 0.3788], ["Cu", "2d", "1/3", "2/3", 0.7955], ["Mn", "1b", 0, 0, 0.5], ["Br", "2d", "1/3", "2/3", 0.0373], ["Br", "6i", 0.1636, 0.8364, 0.6729]], "relaxed_in": "r²SCAN+U+rVV10 (U = 1.7 eV on Mn)", "starting_structure": "a calculated one from the Alexandria database"}, "ground_state": {"method": "r²SCAN+U+rVV10", "program": "dft", "energy_above_hull_meV_per_atom": 52, "band_gap_eV": 0.0, "magnetic_order": "ferrimagnetic", "kind_of_order_is_decided_in_this_method": false}, "notes_on_the_results": {"notes": ["It is a half-metal in HSE06: the minority spin has a gap of 4.33 eV, with the Fermi level about 0.7 eV above the gap's lower edge.", "In r²SCAN+U+rVV10 it is a half-metal too.", "The remaining notes are on the crystal's structure and ground state.", "The magnetic order is undecided, since the lowest states are too close to rank with confidence.", "The Mn ions lie on a symmetry axis and, by a rough count from the net moment, may have their d level partly filled. Uniform strains that split it led to no clearly lower state, but no run started from a Jahn–Teller distortion that alternates from ion to ion. So r²SCAN+U+rVV10 could have missed a gap that needs such a distortion, or an order of the orbitals or charges.", "The ground state's Fermi level lies about 0.2 eV below a gap of about 2.5 eV, with 1 hole between them for every 14 atoms.", "The crystal comes out as a metal with its U, which suits insulators: a U favours moments, and an order of charges or orbitals that would open a gap can be missed."]}, "run_times": {"this_property": ["HSE06 single point with band energies (14 atoms, 36 k-points, bands at 5 k-points, spin-polarised): 1.9 min on 16 vCPUs (Intel Xeon).", "HSE06 single point with band energies (14 atoms, 36 k-points, bands at 5 k-points, spin-polarised): 71 s on 32 vCPUs (Intel Xeon).", "PBEsol+U single point, 2 runs (14 atoms, 9 k-points, spin-polarised): 12 s each on 4 vCPUs (Intel Xeon).", "PBEsol+U search for the lowest filling of the orbitals (14 atoms, 9 k-points, spin-polarised, light settings): 12 s on 4 vCPUs (Intel Xeon).", "Together these used 71 vCPU-minutes."]}}